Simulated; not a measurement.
{"formula": "Y4Ni2AlGe4", "space_group": "C2/m", "property": "optical response and colour of a metal", "method": {"name": "r²SCAN", "program": "dft", "known_error": "In our tests on 21 metals, its reflectance near 633 nm missed the measured one by 4 percentage points in the median, but by 19 to 28 in copper, TiN and AuAl₂, and in an earlier test by 38 in VN."}, "notes": ["The spectrum is that of independent particles, without local fields or spin–orbit coupling. The free electrons' damping isn't calculated, but taken as 0.1 eV. The transitions between bands are smeared by 0.1 eV, and their lifetimes, which would smooth peaks and dips, are left out.", "A reflectance is a flat surface's at normal incidence, and the colour is that of its mirror reflection in daylight. They and ε are means over polarisations. The film is free-standing and has that mean ε, and the sunlight is AM1.5G. The sphere is far smaller than the wavelength, and a value for a range is a mean over photon energy.", "The lowest plasmon is taken as the first energy at which ε₁ rises through zero with an ε₂ under 2, or under 5 if that zero is sharp. The strongest peak of energy loss can lie far higher. Over 8 eV ε₁ often grazes zero, so the plasmon can be many eV wide, and another zero could have counted. Its energy hasn't been tested against measurement."], "values": {"unscreened_plasma_energy_of_free_electrons_eV": 2.62, "least_unscreened_plasma_energy_over_polarisations_eV": 2.21, "polarisation_of_plasmon_and_onset": "in the direction in which the crystal conducts best", "lowest_plasmon_eV": 15.62, "interband_onset_eV": null, "reflectance_percent": {"450 nm": 48, "550 nm": 50, "633 nm": 52, "650 nm": 51}, "permittivity_at_633_nm": {"ε1": 6.4, "ε2": 22}, "interband_ε2": {"0.5 eV": 26, "0.75 eV": 21, "1 eV": 25, "1.25 eV": 22, "1.5 eV": 21, "2 eV": 22, "3 eV": 14, "5 eV": 8.8}, "colour_CIELAB": {"L*": 76, "a*": 0, "b*": 2, "C*": 2}, "sunlight_absorbed_by_an_opaque_piece_percent": 49, "daylight_through_a_10_nm_film_percent": 23, "width_of_hyperbolic_range_eV": 0.0, "absorption_of_a_small_sphere_in_water_um2_per_um3": {"400 to 700 nm": 13, "700 to 1350 nm": 4.9}, "mean_interband_ε2_from_800_to_2500_nm": 22}, "structure": {"cell": {"a": 15.248, "b": 4.237, "c": 6.931, "beta": 108.41}, "sites": [["Y", "4i", 0.3467, 0, 0.0601], ["Y", "4i", 0.4079, 0, 0.6091], ["Ni", "4i", 0.2157, 0, 0.6506], ["Al", "2a", 0, 0, 0], ["Ge", "4i", 0.0627, 0, 0.6691], ["Ge", "4i", 0.2032, 0, 0.2739]], "relaxed_in": "r²SCAN", "starting_structure": "a calculated one from the Open Quantum Materials Database"}, "ground_state": {"method": "r²SCAN", "program": "dft", "energy_above_hull_meV_per_atom": 45, "magnetic_order": "none"}, "notes_on_the_results": {"notes": ["The free electrons' plasma energy is 2.62 eV (2.9 along b, 2.7 at 48° from a and 2.2 at 30° from c). The plasmon is given for light polarised in the direction in which the crystal conducts best. That polarisation's ε₁ first rises through zero at 0.72 eV, but with an ε₂ of 23 that is too damped to count as a plasmon. The lowest zero that is sharp, or has little loss, is the plasmon at 15.62 eV.", "For light polarised in the direction in which the crystal conducts best, the ε₂ of the transitions between bands is already over 1 at 0.3 eV, the lowest energy that is looked at, so no onset is given. A clear window, in which it stays under 1 just above the plasmon, is looked for only where the plasmon lies under 5 eV.", "At 633 nm, depending on the polarisation, the reflectance runs from 47 to 55%, a contrast of 8 points.", "The absorption of a small sphere of it in water has no strong, clear peak between 0.5 and 5 eV, but rises to 59 μm² per μm³ by 5 eV. The sphere's plasmon needs ε₁ near −3.5 and a small ε₂.", "From 3.46 eV to 4.59 eV, ε₁ is negative for one polarisation and positive for another, and that is the widest of several such stretches. But to count as hyperbolic it has to be larger in size than ε₂ in both, and no such range is 0.05 eV wide. Within that stretch it comes nearest at 3.86 eV, where ε is −2.1 + 15i at 40° from c and 1.5 + 11i along b."]}, "run_times": {"this_property": ["r²SCAN single point with independent-particle optics (11 atoms, 300 k-points, 162 bands, k·p interpolation between the k-points): 52 s on 16 vCPUs (AMD EPYC)."]}}